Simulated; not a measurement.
{"formula": "CaPbI4", "space_group": "C2/m", "property": "band gap", "method": {"name": "HSE06, without phonons or spin–orbit coupling, but for the values that name the coupling", "program": "dft", "known_error": "In our tests on ten halides of Tl or Pb, HSE06 without spin–orbit coupling missed the measured gap by 0.3 eV on average, either way."}, "notes": ["The change that spin–orbit coupling makes to the gap is from HSE06 made self-consistent with it.", "In our tests on five halides of Tl or Pb, HSE06's gap with the coupling was 0.4 to 1.0 eV narrower than the measured one.", "Coordinates of k are in the reciprocal axes of the conventional cell."], "structure": {"cell": {"a": 15.999, "b": 4.51, "c": 7.888, "beta": 119.18}, "sites": [["Ca", "2a", 0, 0, 0], ["Pb", "2d", 0, 0.5, 0.5], ["I", "4i", 0.1311, 0, 0.8072], ["I", "4i", 0.3718, 0, 0.7138]], "relaxed_in": "r²SCAN+rVV10", "starting_structure": "a calculated one from the Materials Project"}, "values": {"band_gap_eV": 3.41, "gap_type": "indirect", "valence_top_at": "zone-boundary point k = (0, 0, 0.5)", "conduction_bottom_at": "zone-boundary point k = (1, 0, 0)", "least_direct_gap_eV": 3.55, "least_direct_gap_at": "zone-boundary point k = (0, 0, 0.5)", "band_gap_with_spin_orbit_eV": 2.68, "least_direct_gap_with_spin_orbit_eV": 2.78}, "ground_state": {"method": "r²SCAN+rVV10", "program": "dft", "energy_above_hull_meV_per_atom": 1, "band_gap_eV": 3.06, "band_gap_with_spin_orbit_eV": 2.34, "magnetic_order": "none"}, "run_times": {"this_property": ["HSE06 single point with band energies, 2 runs (6 atoms): 5 s (16 k-points, bands at 1 k-point) and 20 s (36 k-points, bands at 6 k-points) on 16 vCPUs.", "HSE06+SOC single point with band energies (6 atoms, 16 k-points, bands at 1 k-point): 53 s on 16 vCPUs (Intel Xeon).", "Together these used 21 vCPU-minutes."]}}